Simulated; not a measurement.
{"formula": "Ba2MgPd4Sb3", "space_group": "P-4m2", "property": "orbital make-up of the electronic states", "method": {"name": "r²SCAN, with Löwdin's projections of the states", "program": "our DFT code", "known_error": "In our tests on 61 crystals, our DFT code and VASP agreed within 0.05 eV on a centre and 1 point on a share nine times in ten, but another choice of orbitals often changes a share by 10 to 60% of itself, and typically moves a centre by 0.1 eV, or by 0.3 for an early metal's d and 0.7 for a metal's p."}, "notes": ["Our DFT code projects the states on free atoms' orbitals, made orthogonal by Löwdin's method, and our own script averages over energy, so counts and shares are approximate.", "A shell's centre is the mean energy of the middle 80% of its filled states, over all its element's atoms, and its marks are the means around their 10% and 90% points. Its count includes its share of the bonds, so a formally empty shell has one too.", "Energies are from the Fermi level, and states are counted down to −12 eV, or −17 for Ba 5p, Sb 5s and Sb 5p. A shell may have gaps between its marks, so its centre is a mean and needn't be a level. Weight in a distant band can pull a mark far out, and the centre too.", "Densities of states are of both spins, and are converged to about 5%, except beside narrow peaks and in dips. Those at the Fermi level are averaged over about 0.1 eV, so beside a steep edge they take in its tail.", "The rest of the states lies in shells that aren't named, such as most elements' outer s, or in no orbital, as between the atoms. Most metals' empty p shells aren't projected on, so their neighbours' counts and shares take in part of that weight.", "The empty d shell of Ba is projected on for the shares, and not for the counts.", "The d shell of Ba is wide enough to take in part of the neighbours' states, so its weight at the Fermi level can be too high.", "These states are calculated without spin–orbit coupling, which would split Ba 5p and Sb 5p."], "structure": {"cell": {"a": 4.705, "c": 10.85}, "sites": [["Ba", "2g", 0, 0.5, 0.2576], ["Mg", "1a", 0, 0, 0], ["Pd", "1c", 0.5, 0.5, 0.5], ["Pd", "1d", 0, 0, 0.5], ["Pd", "2g", 0, 0.5, 0.8758], ["Sb", "1b", 0.5, 0.5, 0], ["Sb", "2g", 0, 0.5, 0.6248]], "relaxed_in": "r²SCAN", "starting_structure": "a calculated one from the Alexandria database"}, "values": {"filled_shells": {"Ba 5p": {"electrons_per_atom": 6.0, "centre_eV": -13.47, "lower_mark_eV": -13.6, "upper_mark_eV": -12.7}, "Pd 4d": {"electrons_per_atom": 9.5, "centre_eV": -3.09, "lower_mark_eV": -4.3, "upper_mark_eV": -1.7}, "Sb 5s": {"electrons_per_atom": 1.7, "centre_eV": -9.64, "lower_mark_eV": -10.3, "upper_mark_eV": -5.0}, "Sb 5p": {"electrons_per_atom": 3.9, "centre_eV": -2.99, "lower_mark_eV": -4.9, "upper_mark_eV": -0.5}}, "states_at_the_fermi_level_per_eV_per_atom": 0.48, "mean_states_per_eV_per_atom_in_ranges_from_the_fermi_level": {"−1.5 to 0 eV": 0.57, "−0.3 to 0 eV": 0.47, "0 to 0.3 eV": 0.39, "0 to 1.5 eV": 0.37}, "shares_at_the_fermi_level_percent": {"Sb 5p": 38, "Pd 4d": 27, "Ba 5d": 22, "Sb 5s": 2, "the rest": 11}, "states_at_the_fermi_level_per_eV_per_atom_of_its_element": {"Ba 5d": 0.53, "Pd 4d": 0.33, "Sb 5s": 0.028, "Sb 5p": 0.6}}, "ground_state": {"method": "r²SCAN", "program": "our DFT code", "energy_above_hull_meV_per_atom": 19, "magnetic_order": "none"}, "notes_on_the_results": {"notes": ["Within 1.5 eV of the Fermi level the density of states, per eV and atom and averaged over about 0.1 eV, is highest (0.78) at −1.00 eV. It stays above half of that from −1.48 to +0.13 eV. Within 1.5 eV of the Fermi level it is lowest (0.30) at +1.15 eV."]}, "run_times": {"this_property": ["Our DFT code, r²SCAN single point with density of states, 2 runs (10 atoms, 256 k-points, 1,176-point k-mesh for the density of states): 39 to 40 s each on 16 vCPUs (AMD EPYC).", "Of these, the runs added for the analysis of the shells (methods run: r²SCAN) used 10 vCPU-minutes.", "Of these, the runs added for the analysis of the Fermi level (methods run: r²SCAN) used 11 vCPU-minutes.", "A calculation may also rest on runs that weren't added for it."]}}